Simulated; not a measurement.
{"formula": "LaCo5P2", "space_group": "Immm", "property": "magnetic ordering temperature, exchange couplings and magnons", "method": {"name": "r²SCAN linear response, with a classical Monte Carlo", "program": "The DFT code and UppASD 6.0.2"}, "notes": ["The spins are turned slightly, with all the electrons free to relax, and the energy is mapped on E = −Σ J e·e over pairs of unit vectors, so a positive J favours parallel spins.", "The model leaves out anisotropy, which can hold a collinear order against a small gain.", "The Curie–Weiss temperature is much rougher than an ordering temperature, and can have the wrong sign where couplings compete.", "A coupling's neighbours are the number of such pairs that an atom of its first site has, on average.", "An element's sites are numbered as they come in the structure.", "The remaining notes are on the crystal's structure and ground state.", "r²SCAN puts the magnetic metals Cr, Fe and Co too low in energy beside many of their compounds, so one that has been made can seem unstable, most of all where that element is among its competing phases.", "r²SCAN can give a metal moments that are too large, or that the real one lacks, and can choose the wrong order."], "caution": "Some of these results are doubtful; see the notes after them.", "values": {"curie_temperature_K": null, "mean_field_temperature_K": null, "curie_weiss_temperature_K": 122, "model_keeps_the_order": false, "magnon_bandwidth_meV": null, "mean_spins_with_what_they_induce_μB": {"Co1": 0.32, "Co2": 0.68}, "chief_couplings": [{"pair": "Co2–Co2", "distance_Å": 2.36, "neighbours": 1, "spins": "parallel", "J_meV": 22.2}, {"pair": "Co2–Co2", "distance_Å": 2.68, "neighbours": 2, "spins": "parallel", "J_meV": 7.3}, {"pair": "Co2–Co2", "distance_Å": 2.7, "neighbours": 1, "spins": "parallel", "J_meV": 29.2}, {"pair": "Co2–Co2", "distance_Å": 3.59, "neighbours": 1, "spins": "parallel", "J_meV": 7.8}, {"pair": "Co2–Co2", "distance_Å": 3.98, "neighbours": 1, "spins": "parallel", "J_meV": -3.1}, {"pair": "Co2–Co2", "distance_Å": 4.07, "neighbours": 4, "spins": "parallel", "J_meV": -3.4}, {"pair": "Co2–Co2", "distance_Å": 5.16, "neighbours": 2, "spins": "parallel", "J_meV": -8.2}, {"pair": "Co1–Co2", "distance_Å": 2.58, "neighbours": 8, "spins": "opposed", "J_meV": 0.19}, {"pair": "Co1–Co2", "distance_Å": 3.69, "neighbours": 4, "spins": "opposed", "J_meV": 0.13}, {"pair": "Co1–Co2", "distance_Å": 5.23, "neighbours": 8, "spins": "opposed", "J_meV": -2.3}]}, "structure": {"cell": {"a": 3.709, "b": 6.344, "c": 8.92}, "sites": [["La", "2a", 0, 0, 0], ["Co", "2d", 0.5, 0, 0.5], ["Co", "8l", 0, 0.1863, 0.3484], ["P", "4j", 0.5, 0, 0.2618]], "relaxed_in": "r²SCAN", "starting_structure": "a calculated one from the Alexandria database"}, "ground_state": {"method": "r²SCAN", "program": "dft", "energy_above_hull_meV_per_atom": 186, "magnetic_order": "ferrimagnetic"}, "notes_on_the_results": {"notes": ["In this calculation it is a metal. The moment on La (0.17 μB) counts as induced, and not as a spin. Induced moments are by Hirshfeld's partitioning.", "All of one atom's couplings add up to: Co1 +9.06, Co2 +39.6 meV. In such a sum each counts as positive where it favours this order. The model fades them out between 12 and 24 Å, and each sum is of the faded ones, though the chief couplings are given whole. In the model, parallel spins lie 5.1 meV per spin above this order, with the structure held.", "Cooled in UppASD, the model ends in a spiral or canted state, 19 meV per spin below this order. That gain is 53.4% of the cooled state's energy. In that state the Co2–Co2 pairs at 5.16 Å that are parallel in this order have a mean cosine of −0.71, and the Co2–Co2 pairs at 7.80 Å that are parallel in this order have a mean cosine of −0.92.", "In a classical Monte Carlo (UppASD) the cooled state orders at 150 K, against 316 K in mean field. Since that state isn't the collinear order that was calculated, neither of its temperatures is given as a value. Couplings from small turns may not hold so far from the calculated order, so they suggest only that turning some spins would lower it. Moments this small change their size as they turn, which the model leaves out, so the temperatures may be wrong by a factor of two or more. In a ferrimagnet the Curie–Weiss temperature describes only the susceptibility far above the transition, and says little about the transition itself.", "The response is on a k-mesh of 1,080 points, with a smearing of 0.1 eV.", "A metal's distant couplings converge slowly. In our test on 142 metals of up to 16 atoms, by the force theorem, a k-mesh 1.5 times as fine, with the couplings faded out by 36 Å, changed the mean-field temperature by a median 1%. It changed those stiffnesses and magnon speeds that we would give as values by a median 3%, and one in ten by over 14%, and it reversed the order's stability against small turns in 9 of the metals."]}, "run_times": {"this_property": ["r²SCAN single point (8 atoms, 135 k-points, spin-polarised, light settings): 8 s on 4 vCPUs (AMD EPYC).", "r²SCAN single point with exchange couplings (8 atoms, 1,080 k-points, spin-polarised): 29 min on 8 vCPUs (Intel Xeon).", "UppASD, classical Heisenberg Monte Carlo temperature scan with the model's ground state (5 spins and 6,827 couplings per cell, supercells of some thousands of spins): 13 min on 4 vCPUs (AMD EPYC).", "Together these used 4.7 vCPU-hours."]}}